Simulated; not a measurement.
{"formula": "K3Ac2PuO6", "space_group": "C2/m", "property": "magnetic ground state among collinear orders", "method": {"name": "r²SCAN", "program": "dft", "known_error": "On compounds of Ce, Yb and the actinides in our tests, it told rightly whether a magnet has a net moment or is an antiferromagnet in 29 of 41, and gave moments to 30 of 43 that have no magnetic order."}, "notes": ["The moments are spins alone, and a site's is that within a sphere whose radius is about 0.4 of its atom's shortest bond.", "The values with spin–orbit coupling rest on a further run, with no atom moved and the spins started along c. All the others leave it out. A small change in an actinide's spin doesn't show that the coupling matters little.", "A partly filled 5f shell has several states in r²SCAN, and a calculation can end in one that is up to 0.1 eV per atom above the lowest, with another gap and another ranking of the magnetic orders.", "The moments on plutonium are the spins alone, without the orbital moment, which opposes the spin and is usually as large or larger. The real moments on plutonium, and their order, may be quite different, or they may vanish. With five 5f electrons plutonium's real moment is about 1 μB at most, and with six it is zero, so a larger spin here doesn't mean a larger real moment.", "r²SCAN puts the filled 5f levels of plutonium too high and the empty ones too low, so the real gap may be much wider than r²SCAN's, as it was by 1.5 to 2 eV in our tests of three dioxides.", "With spin–orbit coupling a gap in r²SCAN is usually too narrow, so it needn't be nearer the real one than the gap without."], "caution": "Some of these results are doubtful; see the notes after them.", "structure": {"cell": {"a": 6.538, "b": 11.283, "c": 6.619, "beta": 109.3}, "sites": [["K", "2a", 0, 0, 0], ["K", "4g", 0, 0.3389, 0], ["Ac", "4h", 0, 0.1667, 0.5], ["Pu", "2d", 0, 0.5, 0.5], ["O", "4i", 0.2455, 0, 0.6953], ["O", "8j", 0.2242, 0.3413, 0.695]], "relaxed_in": "r²SCAN", "starting_structure": "a calculated one from the Alexandria database"}, "values": {"magnetic_order": "antiferromagnetic", "kind_of_order_is_decided_in_this_method": false, "net_moment_μB_per_formula_unit": 0.0, "site_moments_μB": {"Pu": [4.41, -4.41]}, "with_spin_orbit": {"sizes_of_spin_moments_μB": {"Pu": 4.25}}, "without_it_on_the_same_k_points": {"sizes_of_spin_moments_μB": {"Pu": 4.41}}, "list_of_orders": [{"order": "the ground state's order (spins opposed in half of the Pu–Pu pairs at 6.52 Å, all at 6.54 Å and all at 6.62 Å)", "energy_meV_per_magnetic_atom": -1.1}, {"order": "spins opposed in half of the Pu–Pu pairs at 6.52 Å, all at 6.54 Å and none at 6.62 Å", "energy_meV_per_magnetic_atom": -1.0}, {"order": "spins opposed in all of the Pu–Pu pairs at 6.52 Å, none at 6.54 Å and all at 6.62 Å", "energy_meV_per_magnetic_atom": -0.5}, {"order": "spins opposed in all of the Pu–Pu pairs at 6.52 Å, none at 6.54 Å and none at 6.62 Å", "energy_meV_per_magnetic_atom": -0.5}, {"order": "parallel spins", "energy_meV_per_magnetic_atom": 0}]}, "ground_state": {"method": "r²SCAN", "program": "dft", "energy_above_hull_meV_per_atom": 31}, "notes_on_the_results": {"notes": ["By their coarse meshes of k-points, the list's energies can be several meV off.", "The magnetic order is undecided, since the lowest states are too close to rank with confidence. One of them has a net moment of 5.0 μB per formula unit, and the values are for another. Spins are opposed in half of the Pu–Pu pairs at 6.52 Å and in all at 6.54 Å. The spins form alternating (1 1 −1) layers, 4.8 Å apart. With its spins parallel, the net moment is 5.00 μB per formula unit, which counts the spin outside the spheres too.", "This is the lowest state found from six collinear starts. The list's distances and energies, per Pu, are from rougher runs with fewer k-points, on the structure relaxed from parallel spins. With the full k-points, and relaxed only where that promised a gain, this state lies 1.0 meV per Pu below parallel spins. Relaxing this order promised next to no gain, so its structure is the one to which the parallel start relaxed. The gap depends on the order: in r²SCAN and on the same k-points, another state, with a net moment of 5.0 μB per formula unit, has a gap that is 0.10 eV narrower. The list leaves out further states, from −0.2 up."]}}